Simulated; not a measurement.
{"formula": "PtTiO4", "space_group": "I4_1md", "property": "lattice thermal conductivity", "of": {"temperature_K": 600}, "method": {"name": "the phonons' Boltzmann equation with three-phonon, four-phonon and isotope scattering, and wave-like tunnelling between branches, on forces from r²SCAN", "program": "The DFT code, phono3py 4.13 and FourPhonon 1.3, with our own scripts for the force constants", "known_error": "In our test of r²SCAN near 300 K on 44 crystals that are bonded in three dimensions, it lay typically 13% above single crystals' measured values and 50% above polycrystals', and one in ten was off by a factor of 2."}, "notes": ["The crystal is taken as perfectly ordered, and any mixing of its elements on one kind of site, as in a solid solution, would usually lower the conductivity, and greatly if their masses differ widely.", "The conductivity is a mean over directions, for the perfect lattice as it is at 0 K, whether or not that survives to this temperature.", "The force constants were fitted to the forces in 118 randomly displaced supercells, with Born charges found by perturbation theory with r²SCAN.", "The strongest bonds set the cubic forces' share, which says little of a loosely held atom.", "The carriers' medians are weighted by the heat that each mode carries, and that of the free path needn't be the product of the other two. These medians follow whichever modes still carry the heat, so more scattering can raise them.", "Branches are counted from the lowest at each wavevector.", "The phonons' mesh has 686 wavevectors, and a listed mode's share of the heat is that of all its equivalent wavevectors together. The modes nearest Γ also stand for the longer waves that the mesh misses, so their shares, and those of the lowest frequencies, depend on the mesh.", "Tunnelling between branches is in the conductivity, and is left out of the shares of the heat and of the medians.", "An element's sites are numbered in the order in which the structure lists them.", "Wavevectors q are in the reciprocal axes of the conventional cell.", "The values leave out spin–orbit coupling."], "caution": "The crystal's structure or ground state is in some doubt; see the notes after the results.", "structure": {"cell": {"a": 6.497, "c": 6.086}, "sites": [["Pt", "4a", 0, 0, 0], ["Ti", "4a", 0, 0, 0.4932], ["O", "8b", 0, 0.3052, 0.5048], ["O", "8b", 0, 0.3063, 0.9893]], "relaxed_in": "r²SCAN", "starting_structure": "a calculated one from the Alexandria database"}, "values": {"conductivity_W_per_m_K": 6.6, "conductivity_by_axis_W_per_m_K": {"a": 6.4, "b": 6.4, "c": 7.0}, "isotopically_pure_conductivity_W_per_m_K": 6.6, "conductivity_in_100_nm_grains_W_per_m_K": 5.0, "conductivity_by_axis_within_one_100_nm_grain_W_per_m_K": {"a": 5.0, "b": 5.0, "c": 5.1}, "frequency_below_which_heat_is_carried_in_100_nm_grains_cm-1": {"50%": 90, "90%": 210}, "percent_of_heat_by_the_lowest_three_branches_in_100_nm_grains": 71, "lattice_thermal_diffusivity_mm2_per_s": 1.9, "isochoric_heat_capacity_MJ_per_m3_K": 3.53, "heat_carriers": {"median_free_path_nm": 25, "median_speed_km_per_s": 3.4, "median_lifetime_ps": 6.3, "percent_of_heat_capacity_that_carries_half_the_heat": 0.9}, "frequency_below_which_heat_is_carried_cm-1": {"50%": 77, "90%": 185}, "percent_of_heat_by_frequency_cm-1": {"0 to 25": 2, "25 to 50": 20, "50 to 75": 24, "75 to 100": 21, "100 to 125": 11, "125 to 150": 4, "150 to 175": 5, "175 to 200": 4, "200 to 225": 2, "225 to 250": 1, "over 250": 5}, "percent_of_heat_by_branch": {"1": 37, "2": 23, "3": 19, "4": 2, "5": 3, "6": 3, "7 to 36": 13}, "modes_that_carry_the_most_heat": [{"branch": 2, "at": "q = (1/7, 0, 0)", "equivalent_wavevectors": 4, "frequency_cm-1": 27, "speed_km_per_s": 3.6, "lifetime_ps": 64, "percent_of_heat": 4.8}, {"branch": 1, "at": "q = (1/7, 0, 1/7)", "equivalent_wavevectors": 8, "frequency_cm-1": 32, "speed_km_per_s": 3.5, "lifetime_ps": 30, "percent_of_heat": 3.9}, {"branch": 3, "at": "q = (1/7, 0, 1/7)", "equivalent_wavevectors": 8, "frequency_cm-1": 77, "speed_km_per_s": 6.8, "lifetime_ps": 7.7, "percent_of_heat": 3.7}, {"branch": 3, "at": "q = (0, 0, 1/7)", "equivalent_wavevectors": 2, "frequency_cm-1": 58, "speed_km_per_s": 7.2, "lifetime_ps": 18, "percent_of_heat": 3.0}, {"branch": 3, "at": "q = (1/7, 1/7, 1/7)", "equivalent_wavevectors": 8, "frequency_cm-1": 86, "speed_km_per_s": 6.3, "lifetime_ps": 7.3, "percent_of_heat": 2.7}, {"branch": 1, "at": "q = (1/7, 0, 0)", "equivalent_wavevectors": 4, "frequency_cm-1": 13, "speed_km_per_s": 2.0, "lifetime_ps": 96, "percent_of_heat": 2.2}, {"branch": 1, "at": "q = (1/7, 1/7, 0)", "equivalent_wavevectors": 4, "frequency_cm-1": 38, "speed_km_per_s": 3.6, "lifetime_ps": 34, "percent_of_heat": 2.2}, {"branch": 3, "at": "q = (1/7, 0, 0)", "equivalent_wavevectors": 4, "frequency_cm-1": 55, "speed_km_per_s": 7.3, "lifetime_ps": 6.6, "percent_of_heat": 2.0}], "heat_capacity_weighted_anharmonic_linewidth_percent_of_frequency": 3.5, "cubic_forces_at_classical_thermal_displacements_percent_of_harmonic": 19, "four_phonon_percent_of_heat_carrying_phonons_scattering": 11, "tunnelling_percent_of_conductivity": 12}, "ground_state": {"method": "r²SCAN", "program": "dft", "energy_above_hull_meV_per_atom": 18, "magnetic_order": "none"}, "notes_on_the_results": {"notes": ["The conductivity would be 12% higher without four-phonon scattering, and 1% higher in the relaxation-time approximation.", "Our own correction for the longest sound waves, which phono3py's mesh samples poorly, gives 12% of the conductivity.", "The grains' walls are taken to scatter every phonon. The conductivity in grains includes 0.81 W/(m K) of tunnelling, which was calculated again with the walls' scattering added to the modes' widths. The values by axis within one grain include tunnelling.", "Tunnelling isn't calculated again for the mean values without four-phonon scattering and with one isotope of each element, but is held at 0.80 W/(m K).", "By the fitted force constants, the lowest optical mode at Γ is 106 cm⁻¹, moving the atoms mostly perpendicular to c, with 100% of its kinetic energy on O (57% on O1 and 43% on O2); and the lowest mode of the waves that double the cell, at the zone-boundary point q = (0, 0, 1), is 92 cm⁻¹, moving the atoms mostly perpendicular to c, with 50% of its kinetic energy on Pt, 39% on Ti and 10% on O. A mode can be low because its atoms are heavy, so these shares needn't show which atom is held most loosely.", "A separate calculation of its harmonic spectrum, by frozen waves, found no imaginary mode at its own wavevectors.", "The remaining notes are on the crystal's structure and ground state.", "In our tests on compounds of Rh, Ir, Pd, Pt or Au with oxygen or a halogen, so narrow a gap in r²SCAN was typically 45 to 65% narrower than HSE06's, which may itself be too wide."]}, "run_times": {"this_property": ["Drawing of randomly displaced supercells: 2 s on 4 vCPUs (AMD EPYC).", "r²SCAN single point, 86 runs: from 7 s (60 atoms, 2×2×2 k-mesh) to 35 s (60 atoms, 36 k-points) on 16 vCPUs, summing to 17 min.", "r²SCAN single point, 36 runs: from 16 s (36 atoms, 12 k-points) to 28 s (36 atoms, 18 k-points) on 4 vCPUs (AMD EPYC), summing to 12 min.", "r²SCAN DFPT permittivity and Born charges with their ground state (12 atoms, 192 k-points, further k-points of its own for the field's response): 17 s on 16 vCPUs (AMD EPYC).", "phono3py and FourPhonon, phonon Boltzmann transport with three-phonon scattering and randomly sampled four-phonon processes, after a fit of force constants to given forces (12 atoms, 686 three-phonon q-points): 3.1 min on 16 vCPUs (AMD EPYC).", "Together these used 6.3 vCPU-hours."]}}